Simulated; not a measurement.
{"formula": "Na2Pb(CO3)2", "space_group": "R-3", "property": "Bader charges", "method": {"name": "r²SCAN, with Bader's analysis of the density", "program": "our DFT code", "known_error": "In our tests on over 100 crystals, our DFT code's and VASP's mean charges of an element differed by 0.01 e in the median, and by about 0.3 e at most, in perchlorates, where our DFT code's match a calculation with all the electrons."}, "notes": ["A Bader charge is not an oxidation state: in a salt it's usually smaller, and in an alloy it also counts how the atoms share the space.", "Our own script averages the atoms' charges, and gives any maximum of the density on a bond between two like atoms of a non-metal or metalloid to those atoms.", "The values leave out spin–orbit coupling.", "The remaining notes are on the crystal's structure and ground state.", "The gap in r²SCAN is typically 20 to 30% too narrow, by our tests.", "With spin–orbit coupling a gap in r²SCAN is usually too narrow, so it needn't be nearer the real one than the gap without."], "values": {"mean_charges_e": {"Na": 0.89, "Pb": 1.52, "C": 2.34, "O": -1.33}, "mean_basin_volumes_Å3": {"Na": 8.4, "Pb": 23.0, "C": 3.3, "O": 16.1}}, "structure": {"cell": {"a": 5.106, "c": 18.986}, "sites": [["Na", "6c", 0, 0, 0.1825], ["Pb", "3a", 0, 0, 0], ["C", "6c", 0, 0, 0.4241], ["O", "18f", 0.0245, 0.264, 0.5755]], "relaxed_in": "r²SCAN", "starting_structure": "a calculated one, made by putting other elements into a structure from the Materials Project or the Crystallography Open Database and relaxing it with the learned potential PET-OMat"}, "ground_state": {"method": "r²SCAN", "program": "our DFT code", "energy_above_hull_meV_per_atom": 27, "magnetic_order": "none"}, "run_times": {"this_property": ["Our DFT code, r²SCAN single point with Bader charges (11 atoms, 320 k-points): 14 s on 4 vCPUs (Intel Xeon)."]}}